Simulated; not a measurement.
{"formula": "C9H13NO4", "space_group": "P2_1", "property": "spin–orbit splittings at the band edges", "method": {"name": "r²SCAN with spin–orbit coupling", "program": "dft", "known_error": "In our tests on 11 semiconductors with no atom heavier than tellurium, r²SCAN's split-off energies were typically 5% under the measured ones (in Carrier and Wei, arXiv:cond-mat/0403409), while its gaps are usually too narrow, and its spin splittings have had only one test against measurement (Sakano et al., arXiv:1205.3005)."}, "notes": ["The bands, and so the gap, were made self-consistent with spin–orbit coupling, with no atom moved.", "Coordinates of k are in the reciprocal axes of the conventional cell.", "The remaining notes are on the crystal's structure and ground state.", "In a crystal of molecules, the gap in r²SCAN+rVV10 was typically 35 to 45% narrower than by G₀W₀ in our tests."], "values": {"r²SCAN_gap_without_the_coupling_eV": 4.29, "r²SCAN_gap_with_the_coupling_eV": 4.29, "valence_top_at": "zone-boundary point k = (0, 0, 0.5)", "conduction_bottom_at": "zone-boundary point k = (0, 0, 0.5)", "valence_spin_splitting_meV": 0, "valence_spin_splitting_coefficient_α_eV_Å": "under 0.05", "conduction_spin_splitting_meV": 0, "conduction_spin_splitting_coefficient_α_eV_Å": "under 0.05"}, "structure": {"cell": {"a": 6.109, "b": 8.072, "c": 10.159, "beta": 105.14}, "sites": [["C", "2a", -0.0005, 0, 0.199], ["C", "2a", 0.0629, 0.7429, 0.6521], ["C", "2a", 0.0528, 0.682, 0.7883], ["C", "2a", 0.1136, 0.9946, 0.0826], ["C", "2a", 0.2317, 0.8381, 0.6361], ["C", "2a", 0.1996, 0.6532, 0.2642], ["C", "2a", 0.2116, 0.1671, 0.0882], ["C", "2a", 0.3025, 0.8231, 0.2614], ["C", "2a", 0.4523, 0.3327, 0.6587], ["H", "2a", -0.0003, 0.9666, -0.0166], ["H", "2a", 0.0198, 0.6537, 0.2101], ["H", "2a", 0.0761, 0.2072, 0.4338], ["H", "2a", 0.1501, 0.4215, 0.8164], ["H", "2a", 0.2097, 0.7116, 0.8654], ["H", "2a", 0.2345, 0.8837, 0.5363], ["H", "2a", 0.2168, 0.6146, 0.3694], ["H", "2a", 0.286, 0.5635, 0.2151], ["H", "2a", 0.3693, 0.873, 0.7232], ["H", "2a", 0.3523, 0.2447, 0.7003], ["H", "2a", 0.3876, 0.458, 0.6629], ["H", "2a", 0.4379, 0.3002, 0.5525], ["H", "2a", 0.4839, 0.8904, 1.0172], ["O", "2a", 0.1337, 0.2673, 0.172], ["O", "2a", 0.1793, 0.9474, 0.3109], ["O", "2a", 0.2808, 0.8684, 0.1191], ["O", "2a", 0.4161, 0.3762, 0.043], ["N", "2a", 0.35, 0.2094, 0.0198]], "relaxed_in": "r²SCAN+rVV10", "starting_structure": "a measured one from the Crystallography Open Database"}, "ground_state": {"method": "r²SCAN+rVV10", "program": "dft", "energy_above_hull_meV_per_atom": 300, "magnetic_order": "none"}, "notes_on_the_results": {"notes": ["Without the coupling, neither edge is a threefold level that lies clear of the other bands, so no split-off energy is given.", "Spins at the valence edge: the band's two branches lie within 1 meV of each other. Near the zone-boundary point k = (0, 0, 0.5) they have no splitting that is linear in k, or one with a coefficient under 0.05 eV Å.", "Spins at the conduction edge: the band's two branches lie within 1 meV of each other. Near the zone-boundary point k = (0, 0, 0.5) they have no splitting that is linear in k, or one with a coefficient under 0.05 eV Å.", "The remaining notes are on the crystal's structure and ground state.", "Its volume ends 8% smaller than in the measured structure from which it began. The calculation leaves out thermal and zero-point expansion."]}, "run_times": {"this_property": ["r²SCAN single point, 2 runs (54 atoms): 5 s (24 k-points) and 13 s (90 k-points) on 16 vCPUs (AMD EPYC).", "r²SCAN single point with band energies, 2 runs (54 atoms, 24 k-points): 9 s (bands at 18 k-points) and 20 s (bands at 81 k-points) on 16 vCPUs (AMD EPYC).", "r²SCAN+SOC single point with band energies (54 atoms, 24 k-points, with a search for the band edges over many further k-points): 3.6 min on 16 vCPUs (Intel Xeon).", "Together these used 70 vCPU-minutes."]}}